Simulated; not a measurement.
{"formula": "BaCa2Al", "space_group": "P4mm", "property": "relaxed structure and formation energy", "method": {"name": "r²SCAN", "program": "dft", "known_error": "On alloys and other crystals with few anions or none in our tests, it missed measured formation enthalpies by 0.05 eV per atom and volumes by 1.5% on average. Its competing phases and elements may have used any of our builds. Put on one zero, their energies agreed within 0.13 meV per atom in nine of ten, but about one magnetic run in fifty ended in another state."}, "notes": ["A learned potential took the relaxation's first steps, and DFT finished it. No distortion of lower symmetry was looked for, except any that an order of spins or orbitals brings, so the crystal may be unstable against one.", "The hull is built from a list of measured and predicted phases of these elements, in the same method. Most of those were relaxed by a learned potential and then loosely by DFT, which in a few left the potential's cell as it was.", "The states at the Fermi level are averaged over about 0.1 eV.", "A label such as Ca1 counts that element's sites, in the structure's order.", "The formation energy is relative to bcc Ba, fcc Ca and fcc Al.", "Our list of phases has no other structure of this formula, so none was compared."], "caution": "Some of these results are doubtful; see the notes after them.", "structure": {"cell": {"a": 4.003, "c": 9.754}, "sites": [["Ba", "1a", 0, 0, 0], ["Ca", "1a", 0, 0, 0.3824], ["Ca", "1b", 0.5, 0.5, 0.6569], ["Al", "1b", 0.5, 0.5, 0.2281]], "relaxed_in": "r²SCAN", "before_relaxation": {"source": "a calculated one from the Alexandria database", "space_group": "P4mm", "cell": {"a": 4.012, "c": 9.554}, "sites": [["Ba", "1a", 0, 0, 0], ["Ca", "1a", 0, 0, 0.3894], ["Ca", "1b", 0.5, 0.5, 0.6615], ["Al", "1b", 0.5, 0.5, 0.2322]]}}, "values": {"formation_energy_eV_per_atom": -0.085, "energy_above_hull_meV_per_atom": 75, "cohesive_energy_eV_per_atom": 2.53, "band_gap_eV": 0.0, "states_at_fermi_level_per_eV_per_atom": 0.64, "unenhanced_sommerfeld_coefficient_mJ_per_K2_per_mol_of_atoms": 1.51, "density_g_per_cm3": 2.6, "volume_Å3_per_atom": 39.07, "magnetic_order": "ferromagnetic", "kind_of_order_is_decided_in_this_method": false, "net_moment_μB_per_formula_unit": 0.29, "dimensions_of_bonding": 3, "is_polar": true, "nearest_neighbours_Å": {"Ca–Al": 3.21, "Ba–Al": 3.6, "Ca–Ca": 3.9}, "neighbours": {"Ba": "4 Al at 3.60 Å, 5 Ca (1 at 3.73 and 4 at 4.38 Å) and 4 Ba at 4.00 Å", "Ca1": "4 Al at 3.21 Å, 1 Ba at 3.73 Å and 8 Ca (4 at 3.90 and 4 at 4.00 Å)", "Ca2": "8 Ca (4 at 3.90 and 4 at 4.00 Å), 1 Al at 4.18 Å and 4 Ba at 4.38 Å", "Al": "4 Ca at 3.21 Å and 4 Ba at 3.60 Å"}, "energy_above_that_mixture_meV_per_atom": 75}, "notes_on_the_results": {"notes": ["The magnetic order is undecided, since a rougher run with opposed spins, which are slight within the atomic spheres, ended near or below parallel spins and wasn't followed up. DFT often gives a metal weak moments that the real one lacks, so this one's may not be real."]}, "run_times": {"relaxation_and_ground_state": ["The learned potential PET-MAD, first guess at the structure, which DFT may not use (4 atoms): 9 s on 4 vCPUs (AMD EPYC).", "r²SCAN single point, 9 runs: from 6 s (4 atoms, 196 k-points, light settings) to 26 s (8 atoms, 128 k-points, spin-polarised, light settings) on 4 vCPUs (AMD EPYC), summing to 2.3 min.", "r²SCAN relaxation (4 atoms, 256 k-points, spin-polarised, 5 steps): 32 s on 4 vCPUs (AMD EPYC).", "r²SCAN relaxation (4 atoms, 1,352 k-points, spin-polarised, 5 steps): 52 s on 16 vCPUs (AMD EPYC).", "r²SCAN single point with band energies (4 atoms, 1,352 k-points, bands at 148 k-points, spin-polarised): 23 s on 16 vCPUs (AMD EPYC).", "Together these used 32 vCPU-minutes."]}}